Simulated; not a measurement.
{"step": "HCHO* → CH2* + O*", "covered_by": "PhEt*, 2 in the cell, or 1.3 a nm²", "abbreviations": {"PhEt": "ethylbenzene, C8H10"}, "face": "Ru(0001)", "about": "Part of a network of reactions for the thermal atomic layer deposition of Ru on itself. The slab was cut from the crystal at rev-vdW-DF2's lattice (a = 2.711, c = 4.276 Å), and is 6.4 Å thick, with its lowest 50% of atoms held. In rev-vdW-DF2's tests of this slab with Cl, CO and an adatom, a finer k-mesh than the energies' moved an energy of adsorption by up to 0.01 eV (0.5%), a wider cell (where the site was the same) by 0.01 eV (0.6%), and more held layers by 0.07 eV (3.3%), where the percentages are of those energies' mean size.", "method": "Plane-wave PAW DFT in our DFT code. rev-vdW-DF2 made the structures and vibrations, from starts that learned potentials proposed, and r²SCAN+rVV10, optB88-vdW and RPBE are single points on those structures. optB88-vdW is close kin to rev-vdW-DF2, so their agreement shows little. RPBE has no dispersion, so it binds large fragments too weakly, to the slab and to each other. A star marks what is adsorbed. Energies are electronic, with no zero-point energy unless they say so. PET-MAD ran with D3 dispersion. The slab is Ru100, with its lowest 50 atoms held, in a cell of 1.59 nm² by 25 Å, with a dipole correction. Its k-mesh is 2×2 shifted for structures and 3×3 shifted for energies, which are extrapolated from a Gaussian smearing of 0.2 eV. Each energy had a search for lower electronic states. rev-vdW-DF2's also tested for a magnet, and the other methods have spin only where it found one. In a bond or a structure the slab's atoms are marked (s) and the layer's (l), and z is from the slab's highest atom under the layer alone. Atoms count as bonded within 1.22 times the sum of their covalent radii plus 0.1 Å, and hollows of different stacking aren't told apart. Wavenumbers are with the slab held still, so by the reduced mass the stretch of a bond to one of its atoms is too low, by up to about half where that atom is much the lighter. The layer is held still too, so the stretch of a heavy atom's bond to one of its light atoms can be several times too low. The layer's copies are spectators, and whatever the equation names is added to them. Every structure has that same count, which stay whole on the slab but are arranged anew, and its energy is taken against the layer alone, as its own search arranged it, which needn't be the lowest way. What is added can squeeze the spectators into the rest of a small cell, which can cost more than on a wide face at this coverage. Only a metal atom that is added, bare or in a complex, may bond to spectators, and not if one of its ligands is their like. Any other bond to one counts as another species, and so as another step. Whether such a layer would form, or last at a process's temperature, isn't tested here. Each reactant and product is at its lowest found, in a cell of its own with the whole layer.", "the_layer_alone_in_rev-vdW-DF2": {"copies_by_their_bonds": {"C to 1 Ru (×5)": 2}}, "search": "The learned potential PET-MAD began 18 scans and 40 guesses with the bonds half made, tried tops in 112 further arrangements of the spectators, and refined the lowest. DFT tried 3 of its lowest paths, and a lower one may exist. Moves between sites, of the spectators too, are taken to be faster than the step.", "known_errors": ["Against 15 barriers of small molecules on Ru, Rh, Ir and NiAl, derived from measurements (three are those of functionals that match molecular beams, one of them RPBE), the mean absolute error was 0.41 eV (46% of the mean size) in rev-vdW-DF2, 0.50 (55%) in r²SCAN+rVV10, 0.35 (39%) in optB88-vdW and 0.16 (18%) in RPBE. On average rev-vdW-DF2 put the 7 from the gas 0.56 eV (77%) too low, the 5 splittings on the surface 0.29 eV (31%) too low and the 3 recombinations 0.28 eV (22%) too high. In rev-vdW-DF2, 29 differences between them of over 0.2 eV (0.87 on average) were 58% off, and 86% had the right sign. So rev-vdW-DF2 missed our pass mark (0.2 eV and 25%, with differences under 50% off and 85% right in sign). RPBE met it. Trends between faces are barely tested. No measured case had a halogen, a precursor or a large ligand, or was on Mo or a silicide.", "That check is of clean faces. Among spectators only two values were checked, water's binding among O on Ru and CO's barrier to burning among O on Rh (with 0.44 of a layer, against the measured 0.5), and the mean absolute error was 0.18 eV (20% of the mean size) in rev-vdW-DF2, 0.33 (37%) in r²SCAN+rVV10, 0.18 (21%) in optB88-vdW and 0.27 (30%) in RPBE. These are too few for a pass.", "A lower arrangement may exist. A fragment that is no step's reactant has seldom had such a start.", "Of 161 random states and tops on covered faces, a search twice as long from another seed found one lower by over 0.1 eV for 29 (18%), by 1.12 eV at most, and only a higher one for 25. It found one for 1 of the 2 that had none.", "In 14 random cases with no spin in the narrower cells, VASP's r²SCAN+rVV10 gave the saddles' heights over their two ends within 0.008 eV of this program's on average (1.0% of their mean size), and 0.04 eV at worst."], "outcome": "The top is a saddle that was converged on DFT's forces, with a negative curvature along its mode. DFT relaxations from its two sides gave the structures before and after it. Those could stop at 0.05 eV/Å, so either may be a shelf and no true minimum.", "top_above_the_reactants_eV": {"covered": {"rev-vdW-DF2": 0.98, "r²SCAN+rVV10": 1.11, "optB88-vdW": 0.89, "RPBE": 0.87, "range": "0.24 eV, 25% of their mean size (0.22 eV without RPBE)"}, "clean": {"rev-vdW-DF2": 0.83, "r²SCAN+rVV10": 0.89, "optB88-vdW": 0.82, "RPBE": 0.85}}, "top_above_the_free_molecule_eV": {"covered": {"rev-vdW-DF2": -0.5, "r²SCAN+rVV10": -0.66, "optB88-vdW": -0.5, "RPBE": 0.36, "range": "1.02 eV, 202% of their mean size (0.16 eV without RPBE)", "signs": "differ, but only by RPBE's"}, "clean": {"rev-vdW-DF2": -0.56, "r²SCAN+rVV10": -0.72, "optB88-vdW": -0.54, "RPBE": 0.26}}, "top_above_the_products_eV": {"covered": {"rev-vdW-DF2": 2.04, "r²SCAN+rVV10": 2.26, "optB88-vdW": 1.93, "RPBE": 1.94, "range": "0.33 eV, 16% of their mean size (0.33 eV without RPBE)"}, "clean": {"rev-vdW-DF2": 2.01, "r²SCAN+rVV10": 2.24, "optB88-vdW": 1.9, "RPBE": 1.87}}, "reaction_energy_eV": {"covered": {"rev-vdW-DF2": -1.05, "r²SCAN+rVV10": -1.15, "optB88-vdW": -1.05, "RPBE": -1.06, "range": "0.10 eV, 9% of their mean size (0.10 eV without RPBE)", "signs": "agree"}, "clean": {"rev-vdW-DF2": -1.17, "r²SCAN+rVV10": -1.35, "optB88-vdW": -1.08, "RPBE": -1.02}}, "rise_of_the_top_from_the_clean_face_eV": {"rev-vdW-DF2": 0.06, "r²SCAN+rVV10": 0.06, "optB88-vdW": 0.05, "RPBE": 0.11, "range": "0.06 eV, of values near zero (0.01 eV without RPBE)", "signs": "agree"}, "rates": {"about": "By transition-state theory, at kT/h over the highest in free energy of the top and the two sides, with no tunnelling, diffusion or count of equivalent paths. Where two fragments meet, a constant is per site, and is to be multiplied by both coverages. The adsorbate's atoms vibrate harmonically on a rigid slab, with imaginary modes and those under 50 cm⁻¹ raised to that, which understates the entropy of what is loosely bound. They leave out the layer's own vibrations and the entropy of its arrangements.", "°C": [200, 300, 400], "forward": {"rev-vdW-DF2_zero_point_change_to_the_top_eV": 0.0, "rev-vdW-DF2_prefactor_over_the_top_at_300_°C_per_s": "9.6e+12", "log10_rate_constant_per_s": {"rev-vdW-DF2": [2.4, 4.3, 5.6], "r²SCAN+rVV10": [1.0, 3.2, 4.7], "optB88-vdW": [3.5, 5.2, 6.4], "RPBE": [3.6, 5.3, 6.5], "range": [2.6, 2.1, 1.8], "range_without_RPBE": [2.5, 2.0, 1.7]}}, "backward": {"rev-vdW-DF2_zero_point_change_to_the_top_eV": 0.04, "rev-vdW-DF2_prefactor_over_the_top_at_300_°C_per_s": "2.6e+13", "log10_rate_constant_per_s": {"rev-vdW-DF2": [-8.8, -4.9, -2.1], "r²SCAN+rVV10": [-11.2, -6.9, -3.8], "optB88-vdW": [-7.7, -4.0, -1.4], "RPBE": [-7.7, -4.0, -1.4], "range": [3.5, 2.9, 2.4], "range_without_RPBE": [3.5, 2.9, 2.4]}}, "from_the_gas": {"about": "Of an ideal gas that is trapped at every collision, and then either leaves or takes this step, on 15 sites a nm². It assumes a free way to where the path begins, which may be a ready hole in the layer, so the real chance may be orders of magnitude lower.", "collisions_per_site_and_s_at_10_Pa": [15000.0, 13000.0, 12000.0], "log10_chance_per_collision_if_the_way_in_is_free": {"rev-vdW-DF2": [0.0, -0.1, -0.3], "r²SCAN+rVV10": [0.0, 0.0, 0.0], "optB88-vdW": [0.0, -0.1, -0.4], "RPBE": [-7.9, -7.1, -6.5], "range": [7.9, 7.1, 6.5], "range_without_RPBE": [0.0, 0.1, 0.4]}}}, "in_rev-vdW-DF2": {"apart": {"HCHO*": "C to 3 Ru; O to 1 Ru", "CH2*": "C to 3 Ru; H to 1 Ru", "O*": "O to 3 Ru"}, "along_the_path": {"before": {"eV_against_the_top_on_the_structures_mesh": -0.74, "parting_C1–O4_Å": 1.42, "bonded": "C to 1 Ru; O to 2 Ru"}, "top": {"eV_against_the_top_on_the_structures_mesh": 0.0, "parting_C1–O4_Å": 1.94, "bonded": "C to 1 Ru; O to 2 Ru"}, "after": {"eV_against_the_top_on_the_structures_mesh": -1.93, "parting_C1–O4_Å": 2.85, "bonded": "C to 3 Ru; H to 1 Ru; O to 3 Ru"}}, "at_the_top": {"bonds_to_the_slab_Å": {"C1–Ru(s)": [2.02], "O4–Ru(s)": [2.05, 2.08]}, "own_bonds_Å": {"C1–H2": 1.1, "C1–H3": 1.1}, "bader_charge_e": -0.9, "bader_charges_e": {"C1": -0.13, "H2": 0.03, "H3": 0.04, "O4": -0.85}, "work_function_eV": {"the_layer_alone": 3.92, "with_it": 3.88}, "wavenumbers_cm-1": "490i 113 161 274 451 517 633 699 959 1321 2951 3036", "to_the_nearest_spectators_Å": ["O4–H(l) 2.64", "H2–H(l) 2.72"], "structure_Å": "C1 0.00 0.00 1.87; H2 -0.48 0.76 2.50; H3 0.41 -0.83 2.46; O4 -1.67 -0.88 1.44; Ru(s) 0.74 0.47 0.05; Ru(s) -0.60 -1.86 -0.05; Ru(s) -1.93 0.48 -0.07; H(l) -3.95 -0.05 2.49; H(l) -0.44 3.48 2.59"}}, "notes": ["Some of the clean face's values are from a cell of another width."], "doubts": ["The barrier to getting through the layer from the gas has no estimate here, and may be what limits this step."], "run_times": ["a search for a fragment's layers with the learned potential PET-MAD (208 atoms): 3,954 s on 16 vCPUs (AMD EPYC).", "anneals by molecular dynamics, and relaxations with a learned potential, and not DFT (136 atoms): 114 s on one shared H100.", "relaxations with a learned potential, and not DFT (136 atoms): 2 s on one shared H100.", "rev-vdW-DF2 relaxation of a slab in our DFT code, 4 runs (136 atoms): 252 to 344 s each on 16 vCPUs (AMD EPYC).", "rev-vdW-DF2 single point on a slab in our DFT code, with a search for lower electronic states, 3 runs (136 to 140 atoms): 80 to 3,341 s each on 16 vCPUs (AMD EPYC, Intel Xeon).", "a search for a fragment's poses with the learned potential PET-MAD (104 atoms): 192 s on 16 vCPUs (AMD EPYC).", "a search for a step's saddles with the learned potential PET-MAD, 2 runs (104 to 140 atoms): 784 to 1,606 s each on 16 vCPUs (AMD EPYC).", "a search for a fragment's poses among spectators with the learned potential PET-MAD (140 atoms): 674 s on 16 vCPUs (AMD EPYC).", "rev-vdW-DF2 search for a saddle and its ends in our DFT code, with the learned potential PET-MAD choosing the steps (140 atoms): 1,926 s on 16 vCPUs (AMD EPYC).", "r²SCAN+rVV10 single point on a slab in our DFT code, with a search for lower electronic states, 2 runs (136 to 140 atoms): 353 to 437 s each on 16 vCPUs (AMD EPYC).", "optB88-vdW single point on a slab in our DFT code, with a search for lower electronic states, 2 runs (136 to 140 atoms): 120 to 123 s each on 16 vCPUs (AMD EPYC).", "RPBE single point on a slab in our DFT code, with a search for lower electronic states, 2 runs (136 to 140 atoms): 109 s each on 16 vCPUs (AMD EPYC).", "rev-vdW-DF2 force constants of an adsorbate by finite differences in our DFT code (140 atoms): 974 s on 16 vCPUs (AMD EPYC)."]}